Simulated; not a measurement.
{"material": "amorphous SiO₂/largely crystalline HfO₂ with an oxide layer of 75% Pm and 25% Lu", "family": "dipole layers between amorphous silica and largely crystalline hafnia", "design": {"dopant": "Pm", "codopant": "Lu", "share": 25}, "added_cations_1e14_per_cm2": {"Lu": 1.81, "Pm": 5.44}, "method": "Learned potentials made this structure. NEP89 quenched the two films, and PET-MAD relaxed them, and then, with every mass set to 25 u, melted the middle of the stack at 5000 K, held it at 3200 K for 4.5 ps, cooled it to 1400 K in 9 ps and then to 100 K, and relaxed it. r²SCAN in our DFT code at 500 eV (PAW, Γ point, dipole correction) then relaxed it for up to 12 steps, towards 0.12 eV/Å. Atoms tagged 0 stayed where the potentials put them, and those tagged 2 moved as one body. The undoped stacks' and crystalline oxides' values were calculated beforehand in our DFT code, with the same PAW files. A threshold shift is the vacuum step of a blank, which is the same stack with a layer of HfO₂, less this stack's. The learned potential is poor for open 4f shells, so it melted La in place of Pm, and only the DFT relaxation tells the two apart. There Pm is trivalent, with its 4f electrons held in the core, so their levels are left out of the gap.", "check_against_measurements": "This method missed its check: for six elements, differences between mean shifts were 0.32 V off, where 0.25 was allowed and predicting no change gives 0.44. That supports a large change's direction, and not its size. The other quantities are unchecked. No measured shift was compared for Lu. No measured shift was compared for Pm.", "limits": "There is no silicon channel, gate metal or fixed charge, and the layer was put at the interface by hand. The potentials have no explicit long-range electrostatics. PET-MAD's energies favour large dipoles more than r²SCAN's do, so it probably exaggerates differences between layers. The slab's free faces can set its gap. The melt's height is fixed by an assumed volume for each oxide, which the added thickness mostly repeats.", "note": "This is one small glass. Its step scatters from glass to glass by 0.6 to 1.2 V, depending on the layer, so only the mean of many is a prediction. A state's shares are as our DFT code divides it among the atoms, and another division would give other shares.", "caution": "Some of these results are doubtful; see the notes after them.", "zero_of_the_shifts": "The blank only adds HfO₂ to HfO₂, which should shift nothing, yet its vacuum step lies 0.26 ± 0.05 V from that of the stack with no layer, for an unknown cause. So the zero of these shifts is unsure by about that much, and those from the blank were mostly more negative than the measured ones.", "threshold_shift_of_all_cells_V": {"mean": -0.465, "standard_error": 0.071, "cells": 128, "mean_from_the_stack_with_no_layer": -0.201}, "r2SCAN": {"vacuum_step_hafnia_less_silica_eV": -1.233, "slab_gap_eV": 4.34, "highest_filled_state_shares": {"O": 0.95, "Si": 0.01, "Hf": 0.04, "Pm": 0.0, "Lu": 0.01}, "lowest_empty_state_shares": {"O": 0.4, "Si": 0.0, "Hf": 0.58, "Pm": 0.02, "Lu": 0.0}, "threshold_shift_V": 0.257, "largest_force_left_eV_per_angstrom": 0.66, "dopants": {"Lu": {"effective_coordination_number": 4.85, "oxygen_bond_angstrom": 2.21, "share_of_its_oxygens_on_Si": 0.44, "share_of_its_oxygens_on_Hf": 0.44}, "Pm": {"effective_coordination_number": 5.22, "oxygen_bond_angstrom": 2.366, "share_of_its_oxygens_on_Si": 0.44, "share_of_its_oxygens_on_Hf": 0.64}}, "Si_O_Si_bridges": 41, "oxygens_on_one_Si": 14, "O_O_bonds": 0}, "structure_from_the_learned_potentials": {"cell_angstrom": [10.5, 10.5, 30.0], "elements": "O O O O O O Si O Si Si Si O O O O O Si Si Si O O O O O O Si Si Si O O O Si O O O O Si O O O O Si O O O O Si Si O O Si Si O O Si O O O O O Si Si Si Si O O O Si O O O Si O O Hf O O Hf O Hf O O O Hf O Hf O O O O Hf O Hf Hf Hf Hf O O O O O O Hf O O O Hf O Hf O O O O Hf O O Hf Hf O O O Hf O O Hf O Hf O O O Hf Hf O O O Hf Hf O O O O Hf O O Pm Pm O O O O O O O Pm Pm Pm O O Lu O O Lu O Pm", "tags": "10111001101101000101001001100010000101111001000010001111001111100101010121112212222122111221211121121122211112112222121221122112211122122111222111111111111111111111", "positions_angstrom": [[8.061, 2.46, 10.412], [5.072, 6.774, 6.754], [4.501, 7.066, 10.171], [8.47, 4.579, 12.162], [1.437, 8.406, 12.009], [7.881, 7.636, 6.417], [1.552, 8.604, 6.76], [6.298, 8.624, 11.134], [3.241, 5.994, 9.931], [4.148, 9.952, 6.592], [6.983, 10.07, 11.317], [0.851, 6.096, 13.284], [2.979, 3.093, 6.662], [4.303, 2.708, 12.079], [3.766, 5.393, 8.484], [9.77, 1.144, 8.849], [4.413, 2.364, 6.893], [6.262, 9.471, 16.572], [8.202, 1.289, 9.253], [3.407, 4.92, 11.108], [1.189, 4.68, 8.243], [5.832, 3.13, 6.585], [9.412, 2.31, 12.843], [2.469, 7.542, 7.624], [9.342, 5.638, 5.696], [0.251, 7.498, 12.746], [1.729, 9.936, 11.381], [9.357, 4.074, 6.143], [6.7, 7.83, 8.609], [0.802, 9.751, 7.623], [1.608, 6.366, 9.919], [0.252, 5.694, 9.104], [4.373, 0.968, 6.045], [9.897, 6.681, 8.104], [2.63, 5.498, 6.161], [7.166, 6.238, 10.586], [3.447, 0.871, 9.046], [5.798, 0.671, 11.538], [0.587, 9.925, 10.227], [4.647, 5.02, 13.534], [6.168, 0.547, 17.042], [7.42, 2.819, 6.865], [1.883, 1.278, 8.863], [2.373, 3.907, 13.361], [0.444, 3.66, 6.055], [4.423, 2.023, 8.481], [1.805, 4.212, 6.787], [0.62, 0.262, 8.862], [5.016, 1.278, 14.081], [3.784, 10.035, 8.185], [9.432, 7.019, 6.564], [6.34, 7.835, 7.031], [2.72, 10.467, 15.712], [9.66, 5.105, 10.088], [6.114, 7.415, 10.095], [1.333, 0.363, 12.649], [8.34, 2.939, 5.457], [7.462, 1.465, 7.798], [5.033, 9.11, 15.57], [3.12, 0.074, 10.622], [3.737, 4.177, 12.482], [8.644, 5.842, 11.136], [3.401, 9.015, 15.68], [3.541, 6.37, 7.209], [8.438, 3.956, 7.541], [7.638, 10.421, 9.864], [2.795, 9.296, 5.887], [5.542, 1.78, 12.674], [5.598, 9.187, 6.467], [6.827, 2.774, 12.81], [0.24, 7.899, 6.02], [8.224, 2.946, 11.969], [7.818, 3.135, 22.525], [9.284, 1.517, 20.892], [3.087, 6.568, 20.344], [1.166, 7.132, 20.121], [7.817, 10.136, 22.526], [3.979, 1.381, 23.022], [1.377, 1.592, 20.335], [1.314, 6.63, 24.117], [7.861, 1.383, 24.482], [10.346, 6.632, 22.724], [10.345, 3.132, 22.726], [10.307, 2.884, 19.581], [2.608, 4.881, 24.494], [1.314, 3.13, 24.118], [8.345, 5.071, 15.03], [3.862, 4.816, 20.987], [0.828, 2.85, 17.777], [7.861, 4.883, 24.48], [6.568, 3.13, 24.112], [9.177, 8.356, 20.825], [9.231, 4.881, 23.01], [2.843, 3.095, 20.443], [2.254, 4.296, 17.423], [4.652, 2.049, 17.5], [0.168, 1.381, 24.538], [5.965, 3.175, 16.609], [3.186, 8.305, 17.175], [5.422, 1.38, 24.543], [5.931, 8.568, 17.911], [7.834, 10.155, 19.307], [1.314, 10.13, 24.118], [0.167, 4.882, 24.54], [2.568, 6.634, 22.536], [2.67, 6.229, 18.346], [4.704, 6.825, 17.465], [1.05, 9.529, 19.534], [1.25, 0.908, 17.035], [10.344, 10.13, 22.727], [3.796, 3.458, 18.693], [10.097, 6.906, 18.046], [5.092, 10.131, 22.73], [6.568, 6.63, 24.111], [2.609, 1.384, 24.495], [5.421, 8.38, 24.543], [2.749, 10.429, 20.238], [9.231, 1.381, 23.01], [9.351, 4.668, 20.779], [2.566, 3.135, 22.535], [7.819, 6.635, 22.525], [9.698, 10.265, 20.097], [3.733, 8.518, 20.738], [2.609, 8.383, 24.492], [3.98, 8.38, 23.021], [7.749, 6.405, 19.484], [1.283, 8.012, 18.114], [5.421, 4.88, 24.543], [7.86, 8.382, 24.48], [9.861, 0.954, 18.399], [9.699, 6.518, 20.036], [7.661, 1.357, 18.247], [0.167, 8.38, 24.54], [5.092, 3.131, 22.73], [10.034, 8.233, 14.022], [6.568, 10.13, 24.112], [9.232, 8.381, 23.01], [6.137, 2.124, 19.185], [6.385, 6.411, 16.405], [5.028, 6.505, 19.393], [5.093, 6.63, 22.729], [3.979, 4.88, 23.022], [2.566, 10.137, 22.536], [8.48, 3.196, 18.684], [2.732, 1.61, 14.034], [9.658, 0.042, 13.947], [0.48, 1.566, 15.317], [2.9, 7.963, 14.611], [3.93, 1.403, 20.932], [1.21, 5.094, 15.911], [7.725, 9.244, 15.947], [1.363, 4.275, 19.726], [8.024, 10.179, 12.507], [6.929, 4.207, 20.102], [10.263, 4.118, 14.221], [6.587, 8.247, 20.146], [9.467, 7.092, 11.748], [0.577, 9.435, 16.937], [6.138, 4.688, 15.219], [2.99, 2.562, 16.393], [3.111, 0.588, 18.378], [2.693, 5.897, 14.523], [3.927, 5.323, 16.277], [8.706, 7.12, 16.006]]}, "structure_after_r2SCAN": {"cell_angstrom": [10.5, 10.5, 30.0], "elements": "O O O O O O Si O Si Si Si O O O O O Si Si Si O O O O O O Si Si Si O O O Si O O O O Si O O O O Si O O O O Si Si O O Si Si O O Si O O O O O Si Si Si Si O O O Si O O O Si O O Hf O O Hf O Hf O O O Hf O Hf O O O O Hf O Hf Hf Hf Hf O O O O O O Hf O O O Hf O Hf O O O O Hf O O Hf Hf O O O Hf O O Hf O Hf O O O Hf Hf O O O Hf Hf O O O O Hf O O Pm Pm O O O O O O O Pm Pm Pm O O Lu O O Lu O Pm", "tags": "10111001101101000101001001100010000101111001000010001111001111100101010121112212222122111221211121121122211112112222121221122112211122122111222111111111111111111111", "positions_angstrom": [[8.123, 2.468, 10.431], [5.072, 6.774, 6.754], [4.533, 7.062, 10.204], [8.51, 4.608, 12.148], [1.614, 8.319, 11.833], [7.881, 7.636, 6.417], [1.552, 8.604, 6.76], [6.42, 8.586, 11.187], [3.279, 5.979, 9.925], [4.148, 9.952, 6.592], [7.173, 9.999, 11.423], [1.096, 6.03, 13.003], [2.979, 3.093, 6.662], [4.67, 2.629, 12.007], [3.766, 5.393, 8.484], [9.77, 1.144, 8.849], [4.413, 2.364, 6.893], [6.734, 9.701, 16.121], [8.202, 1.289, 9.253], [3.555, 4.762, 10.926], [1.189, 4.68, 8.243], [5.832, 3.13, 6.585], [9.732, 2.38, 12.732], [2.469, 7.542, 7.624], [9.342, 5.638, 5.696], [0.421, 7.424, 12.566], [1.835, 9.863, 11.296], [9.357, 4.074, 6.143], [6.7, 7.83, 8.609], [0.802, 9.751, 7.623], [1.638, 6.328, 9.93], [0.252, 5.694, 9.104], [4.373, 0.968, 6.045], [9.897, 6.681, 8.104], [2.63, 5.498, 6.161], [7.209, 6.22, 10.552], [3.447, 0.871, 9.046], [6.031, 0.464, 12.076], [0.644, 9.901, 10.201], [5.053, 5.078, 13.181], [6.472, 0.69, 16.72], [7.42, 2.819, 6.865], [1.883, 1.278, 8.863], [2.733, 3.912, 13.203], [0.444, 3.66, 6.055], [4.423, 2.023, 8.481], [1.805, 4.212, 6.787], [0.62, 0.262, 8.862], [5.178, 1.774, 14.34], [3.784, 10.035, 8.185], [9.432, 7.019, 6.564], [6.34, 7.835, 7.031], [3.2, 10.66, 15.27], [9.657, 5.045, 10.037], [6.155, 7.414, 10.115], [1.44, 0.249, 12.579], [8.34, 2.939, 5.457], [7.462, 1.465, 7.798], [5.536, 9.348, 15.059], [3.206, 0.107, 10.599], [4.086, 4.132, 12.305], [8.688, 5.829, 11.09], [3.91, 9.222, 15.212], [3.541, 6.37, 7.209], [8.438, 3.956, 7.541], [7.511, 10.5, 9.9], [2.795, 9.296, 5.887], [5.82, 1.819, 12.873], [5.598, 9.187, 6.467], [7.156, 2.72, 12.962], [0.24, 7.899, 6.02], [8.461, 2.963, 11.96], [8.389, 3.465, 21.979], [9.838, 1.826, 20.363], [3.6, 6.884, 19.823], [1.672, 7.5, 19.569], [8.388, 10.466, 21.98], [4.55, 1.711, 22.476], [1.96, 1.938, 19.759], [1.885, 6.96, 23.572], [8.432, 1.713, 23.936], [10.917, 6.962, 22.178], [10.916, 3.462, 22.18], [10.832, 3.228, 19.118], [3.18, 5.211, 23.948], [1.885, 3.46, 23.572], [8.852, 5.11, 14.866], [4.429, 5.118, 20.429], [1.199, 3.173, 17.286], [8.432, 5.213, 23.935], [7.139, 3.46, 23.566], [9.64, 8.69, 20.265], [9.802, 5.211, 22.464], [3.484, 3.377, 19.871], [2.704, 4.554, 17.015], [4.903, 2.116, 16.659], [0.739, 1.711, 23.992], [6.728, 3.112, 16.343], [3.714, 8.57, 16.723], [5.993, 1.71, 23.997], [6.456, 8.68, 17.368], [8.194, 10.51, 18.725], [1.885, 10.46, 23.572], [0.738, 5.212, 23.994], [3.139, 6.964, 21.99], [3.154, 6.511, 17.835], [5.171, 6.999, 16.973], [1.502, 9.921, 18.916], [1.63, 1.19, 16.645], [10.915, 10.46, 22.181], [4.286, 3.564, 18.026], [10.546, 7.231, 17.533], [5.663, 10.461, 22.184], [7.139, 6.96, 23.565], [3.18, 1.714, 23.949], [5.992, 8.71, 23.997], [3.228, 10.732, 19.712], [9.802, 1.711, 22.464], [9.938, 5.018, 20.296], [3.137, 3.465, 21.989], [8.39, 6.965, 21.979], [10.033, 10.602, 19.443], [4.288, 8.835, 20.198], [3.18, 8.713, 23.946], [4.552, 8.71, 22.475], [8.258, 6.704, 18.966], [1.748, 8.324, 17.569], [5.992, 5.21, 23.997], [8.431, 8.712, 23.934], [10.253, 1.291, 17.821], [10.193, 6.874, 19.525], [7.93, 1.945, 17.733], [0.738, 8.71, 23.994], [5.663, 3.461, 22.184], [10.3, 8.183, 13.875], [7.139, 10.46, 23.566], [9.803, 8.711, 22.464], [6.746, 2.553, 19.067], [6.812, 6.489, 15.914], [5.516, 6.806, 18.894], [5.664, 6.96, 22.183], [4.55, 5.21, 22.476], [3.137, 10.467, 21.99], [9.013, 3.636, 18.255], [2.852, 1.658, 13.637], [9.961, 0.016, 13.875], [0.82, 1.746, 14.899], [3.39, 8.113, 14.2], [4.467, 1.661, 20.393], [1.624, 5.377, 15.55], [8.202, 9.491, 15.506], [1.964, 4.575, 19.19], [8.45, 10.06, 12.331], [7.588, 4.496, 19.798], [10.709, 4.128, 14.125], [7.107, 8.543, 19.527], [9.577, 7.069, 11.628], [0.992, 9.707, 16.373], [6.699, 4.663, 14.872], [3.162, 2.72, 15.851], [3.642, 0.849, 17.826], [3.093, 6.049, 14.129], [4.374, 5.401, 15.848], [9.014, 7.222, 15.739]]}, "notes_on_the_results": {"known_limit": "Where our DFT code holds a lanthanide's 4f shell in the core, it uses pslibrary's PAW files with an added f projector. That projector was set by agreement with VASP, so a repeat in VASP isn't wholly independent. "}, "run_times": ["melt and quench of 2 cells with the learned potential PET-MAD, 64 runs (164 atoms): 3,929 to 6,379 s each on 4 vCPUs (AMD EPYC).", "r²SCAN relaxation in our DFT code, 128 runs (164 atoms): 197 to 1,053 s each on 16 vCPUs (AMD EPYC, Intel Xeon).", "HSE06 single point in our DFT code, 4 runs (164 atoms): 778 to 956 s each on 16 vCPUs (AMD EPYC, Intel Xeon)."]}